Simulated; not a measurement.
{"material": "amorphous Si₂N₂O", "defect": "interstitial K", "method": "These results are calculated by density functional theory, in the hybrid HSE06 unless a key names another functional. The film is modelled by 6 periodic cells, with no surface, which were chosen from 32 for a low energy, a wide gap and few dangling bonds. First the learned potential PET-MAD-S 1.6 quenched 1 from the melt at about 60 K/ps, with springs to keep hot anions from pairing; learned NEP potentials quenched 5 from the melt at about 4 K/ps and a chosen density, with springs against gas molecules, and the learned PET-MAD-S 1.6 annealed those. r²SCAN then aged each by keeping whichever of over 100 local disturbances lowered it, and r²SCAN+rVV10 relaxed it to zero stress. Plain r²SCAN then relaxed its atoms once more. Each site is a random hollow of a cell. The film only relaxes about the defect, and isn't melted or annealed with it, so an impurity that was there during growth may be bonded otherwise. The search can move the defect by a bond or more, and to another place at each charge. Our plane-wave PAW DFT code relaxed each charge at fixed volume and spin, first in r²SCAN (500 eV) from distorted starts and from the neighbouring charges' structures, and then in HSE06 (450 eV) from the best of those, at the k-point (¼, ¼, ¼), with Γ too for the band edges. Spin–orbit coupling and zero-point motion are left out. Charged cells have Kumagai and Oba's correction, and vertical levels that of Gake et al., both in our own code, with the film's dielectric constants from perturbation theory in r²SCAN, at Γ in one to three of its cells.", "known_error": "In our tests, mostly on vacancies, H and main-group guests in oxides and nitrides, a site's thermodynamic level in HSE06 moved by 0.05 eV in VASP at the same structures (root mean square), by 0.2 in a cell four times as large, and by 0.2 with 60% more starts, which moved a mean of six sites by 0.1. Most hardly moved, and a few by 1 eV or more. Those starts moved HSE06's vertical levels by 0.4 eV, and formation energies in both HSE06 and r²SCAN by 0.2, apart from two sites in Si₃N₄. Where we compared them, HSE06's gaps of such cells lay from about 1.5 eV under measured ones (SiO₂ and AlN) to about 1 over (Nb₂O₅), so whether a level near an edge is in a real film's gap isn't settled.", "check_against_measurements": "We found no measured level of an identified defect in an amorphous nitride. In HSE06, eleven vertical levels in amorphous oxides were 0.9 eV from measured absorption, photoemission and detrapping energies (root mean square), which misses our bar of 0.6, though an absorption also has the attraction that these leave out. The error in a change was 1.2 eV, against 2.1 for predicting none. HSE06's thermodynamic levels in two silicate glasses failed against redox potentials in melts: under 80% of pairs were in order, and changes were worse than predicting none. A melt compensates each charge and these cells don't, and the errors follow the defect's charge, by about 1 eV for each unit.", "definitions": "A level is the Fermi level at which two relaxed charges are equal in energy, whatever barrier lies between them. A vertical level keeps the atoms of its first charge, and has no attraction between electron and hole. Each method's edges are its own highest filled and lowest empty levels of the same cell with nothing added. They can be tail states, and they and the film's own traps can lie on the miscoordinated atoms that a fast quench leaves. U is the level at which a charge gains an electron less that at which it loses one. It is given only at sites where every carrier is on or beside the defect, and the spin on the K changes in both steps with no bond between anions made or broken, so its mean needn't be the difference of the mean levels. A carrier counts as spread if under about half of it lies in a sphere of 15 atoms' volume. So small a cell can't hold a shallow, hydrogen-like state. A state with no unpaired electron is spin-restricted. Each method has its own state of each charge, which is the lowest that it found, except that one with a spread carrier has to be 0.7 eV lower to count, and one with a carrier trapped elsewhere 0.5 eV. Charges that weren't tried can be lower, as the film itself can trap further carriers. A bond is any contact within 0.45 Å of the covalent radii's sum that no third atom bridges at over 80°. Formation energies have the Fermi level at the method's own valence edge, and exchange atoms with bcc K. They leave out what the glass itself gained, where undoing the defect shows a gain. If the K held all the change, its formal valence would be the charge.", "charges_tried": ["+1", "0"], "sites": 6, "levels": [{"charges": "+1/0", "above_valence_edge_in_hse06_ev": {"mean": 3.59, "standard_deviation": 0.4, "sites": 6}, "below_conduction_edge_in_hse06_ev": {"mean": 1.09, "standard_deviation": 0.32, "sites": 6}, "above_valence_edge_by_site_in_hse06_ev": [3.88, 3.82, 3.18, 3.8, 3.89, 2.98], "above_valence_edge_in_r2scan_ev": {"mean": 2.85, "standard_deviation": 0.42, "sites": 6}, "notes_on_hse06": ["At all 6 sites a carrier lies mainly on the film's atoms beyond the defect's first neighbours at charge 0, in a trap that the film has anyway or that the defect made."]}], "states_in_hse06": [{"charge": "+1", "sites_where_it_is_the_lowest_of_the_charges_tried_somewhere_in_the_gap": 6, "sites_by_unpaired_electrons": {"0": 6}, "bonds_of_the_added_K": {"N": {"mean_number": 3.0, "mean_length_angstrom": 2.85}, "O": {"mean_number": 2.7, "mean_length_angstrom": 2.64}, "Si": {"mean_number": 0.2, "mean_length_angstrom": 3.37}}, "formation_energy_in_r2scan_ev": {"mean": -3.14, "standard_deviation": 0.84, "sites": 6}}, {"charge": "0", "sites_by_where_its_carriers_lie": {"some trapped elsewhere in the film": 6}, "sites_where_it_is_the_lowest_of_the_charges_tried_somewhere_in_the_gap": 6, "sites_by_unpaired_electrons": {"1": 6}, "sites_by_element_with_most_spin": {"Si": 6}, "spin_on_the_added_K_where_the_state_has_unpaired_electrons": {"mean": 0.0, "standard_deviation": 0.0, "sites": 6}, "bonds_of_the_added_K": {"N": {"mean_number": 3.0, "mean_length_angstrom": 2.85}, "O": {"mean_number": 2.8, "mean_length_angstrom": 2.65}}, "formation_energy_in_r2scan_ev": {"mean": -0.29, "standard_deviation": 0.79, "sites": 6}}], "film": {"cells": 6, "atoms_in_a_cell": {"N": 44, "O": 22, "Si": 44}, "atoms_of_all_its_cells_by_number_of_bonds_in_r2scan": {"N": {"2": 3, "3": 257, "4": 4}, "O": {"2": 128, "3": 4}, "Si": {"4": 259, "5": 5}}, "density_in_r2scan_rvv10_g_per_cm3": 2.84, "static_dielectric_constant_in_r2scan": 6.31, "electronic_dielectric_constant_in_r2scan": 3.33, "gap_in_hse06_ev": 4.68, "gap_in_r2scan_ev": 3.73, "cells_found_to_trap_one_hole_stably_with_nothing_added_in_hse06": "6 of 6", "level_of_that_hole_above_valence_edge_in_hse06_ev": {"mean": 0.44, "standard_deviation": 0.3, "sites": 6}, "cells_found_to_trap_one_electron_stably_with_nothing_added_in_hse06": "6 of 6", "level_of_that_electron_above_valence_edge_in_hse06_ev": {"mean": 3.75, "standard_deviation": 0.5, "sites": 6}}, "run_times": ["a batch of r²SCAN relaxations in our DFT code, 48 runs (110 to 111 atoms): 11 to 804 s each on 16 vCPUs (AMD EPYC).", "a batch of r²SCAN single points in our DFT code, 6 runs (110 atoms): 8 to 13 s each on 16 vCPUs (AMD EPYC).", "a batch of HSE06 relaxations in our DFT code, 24 runs (110 to 111 atoms): 42 to 735 s each on 16 vCPUs (AMD EPYC).", "a batch of HSE06 single points in our DFT code, 6 runs (110 atoms): 23 to 34 s each on 16 vCPUs (AMD EPYC)."]}